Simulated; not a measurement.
{"formula": "LiVF6", "space_group": "C2/m", "property": "refractive index and optical absorption", "method": {"name": "r²SCAN by independent particles, moved to HSE06's gap, without excitons, local fields, phonons or spin–orbit coupling", "program": "dft", "known_error": "In our tests on 54 crystals with direct gaps over 1.2 eV, it missed the refractive index measured below the gap by 3% on average, while Abbe numbers were about a quarter too high, and absorption near the edge was often only half the measured."}, "notes": ["The onsets share the error of HSE06's gap. We have no test on such crystals, and in our tests on other compounds of early transition metals HSE06 was usually wider than the measured gap, mostly an edge of absorption, by 0.4 to 1.0 eV.", "Coordinates of k are in the reciprocal axes of the conventional cell.", "The remaining notes are on the crystal's structure and ground state.", "The gap of a halide in r²SCAN is typically 25 to 35% too narrow, by our tests."], "structure": {"cell": {"a": 8.972, "b": 5.349, "c": 5.161, "beta": 125.17}, "sites": [["Li", "2a", 0, 0, 0], ["V", "2d", 0, 0.5, 0.5], ["F", "4i", 0.2664, 0, 0.1723], ["F", "8j", 0.0466, 0.2649, 0.3121]], "relaxed_in": "r²SCAN", "starting_structure": "a calculated one from the Materials Project"}, "values": {"refractive_index_at_long_wavelengths": 1.67, "electronic_permittivity": 2.81, "refractive_index_at_589_nm": 1.72, "birefringence_at_long_wavelengths": 0.003, "birefringence_at_589_nm": 0.003, "abbe_number": 22, "onset_of_direct_absorption_at_1_per_μm_eV": 5.02, "onset_above_band_gap_eV": 0.13, "onset_of_direct_absorption_at_10_per_μm_eV": 5.31, "direct_absorption_at_589_nm_per_μm": 0, "efficiency_of_an_ideal_solar_cell_0.5_μm_thick_by_direct_absorption_percent": 0.0}, "ground_state": {"method": "r²SCAN", "program": "dft", "energy_above_hull_meV_per_atom": 0, "magnetic_order": "none"}, "notes_on_the_results": {"notes": ["Every transition is moved up by 1.47 eV, which makes the least direct gap 4.90 eV, as in HSE06. That is also its band gap, to within 0.02 eV.", "The transition across r²SCAN's least direct gap, at the zone-boundary point k = (1, 0, 0), is forbidden or nearly so: its Kane energy 2|p|²/m is under 0.01 eV. The first transition at that point whose mean Kane energy is 1 eV or more lies 0.64 eV higher.", "Some polarisation reaches 1 per μm at 4.99 eV, and at 5.08 eV all of them do, a spread of 0.09 eV. The first polarisation lies at 25° from c and the last at 61° from c, 86° apart.", "Up to 12 eV, the mean ε₂, smoothed by 0.1 eV, has peaks of 9.5 at 5.6 eV, 1.4 at 7.2 eV, 3.8 at 8.8 eV and 5.0 at 10.1 eV."]}, "run_times": {"this_property": ["HSE06 single point with band energies (8 atoms, 60 k-points, bands at 5 k-points): 18 s on 16 vCPUs (Intel Xeon).", "r²SCAN single point with independent-particle optics (8 atoms, 180 k-points, 90-point k-mesh for the optics, 58 bands, k·p interpolation between the k-points): 31 s on 4 vCPUs (AMD EPYC).", "r²SCAN single point with independent-particle optics (8 atoms, 180 k-points, 1 k-point for the optics, 18 empty bands): 6 s on 4 vCPUs (AMD EPYC).", "Together these used 7.3 vCPU-minutes."]}}